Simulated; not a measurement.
{"formula": "Hf4AlSnC2", "space_group": "P-6m2", "property": "Mössbauer parameters", "of": {"nucleus": "119Sn"}, "method": {"name": "r²SCAN", "program": "dft", "known_error": "In our tests its isomer shifts missed 27 measured ones by 0.12 mm/s on average, and its splittings were typically a quarter off, and too large for tin(II)."}, "notes": ["The parameters are for atoms at rest. Velocities are for the γ ray of 23.87 keV. The splitting has the sign of eQVzz, for the excited level's tabulated quadrupole moment Q of −132 mb (Stone, IAEA, INDC(NDS)-0833, 2021).", "The isomer shift is against CaSnO₃ or SnO₂, from the density at the nucleus by a straight line that is fitted to the measured shifts of 27 sites. How well it ranks similar crystals hasn't been tested.", "Spin–orbit coupling is left out, which can move the gradients at and beside Hf and Sn. In our tests it moved some heavy elements' by next to nothing, and Bi's in Bi₂Se₃ by over half."], "structure": {"cell": {"a": 3.299, "c": 14.359}, "sites": [["Hf", "2g", 0, 0, 0.3329], ["Hf", "2h", "1/3", "2/3", 0.1608], ["Al", "1a", 0, 0, 0], ["Sn", "1d", "1/3", "2/3", 0.5], ["C", "2i", "2/3", "1/3", 0.2478]], "relaxed_in": "r²SCAN", "starting_structure": "a calculated one from the Open Quantum Materials Database"}, "values": {"sites": {"Sn": {"isomer_shift_mm_per_s": 2.01, "quadrupole_splitting_mm_per_s": 2.42, "Vzz_1e21_V_per_m2": -29.2, "asymmetry": 0, "Vzz_axis": "along c"}}}, "ground_state": {"method": "r²SCAN", "program": "dft", "energy_above_hull_meV_per_atom": 25, "magnetic_order": "none"}, "notes_on_the_results": {"notes": ["By Löwdin's projections, Sn's valence shell holds 1.39 s and 2.84 p electrons, of which the p orbital along the axis of Vzz holds 1.20 electrons, and the two across it 0.82 each on average. These counts move charge from anions to cations, so they compare only between sites with like neighbours, and to about 0.03 electron. In our tests such counts followed large changes of a gradient, but not always those of about 10%. In a few test crystals an s electron was worth about +3.6 mm/s of shift, and a p electron −0.4."]}, "run_times": {"this_property": ["r²SCAN single point with electric field gradients (8 atoms, 3,750 k-points): 25 s on 16 vCPUs (AMD EPYC).", "r²SCAN single point with electric field gradients (8 atoms, 1,805 k-points): 37 s on 4 vCPUs (AMD EPYC).", "r²SCAN single point (8 atoms, 900 k-points): 34 s on 4 vCPUs (AMD EPYC).", "Together these used 11 vCPU-minutes."]}}